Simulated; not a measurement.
{"formula": "PdSiP", "space_group": "C2/m", "property": "plasma frequency and Fermi velocity", "method": {"name": "r²SCAN", "program": "The DFT code and BoltzTraP2 26.3.1", "known_error": "In our tests on 28 metals, its plasma frequencies missed the measured ones by 13% in the median and were mostly too high, most of all in the magnets Fe and FeSn, at 1.7 and 2.6 times the measured."}, "notes": ["BoltzTraP2 interpolated the bands from 4469 irreducible k-points. The sums over the Fermi surface are at 300 K, without spin–orbit coupling. The plasma frequency is Drude's, unscreened. All electrons are taken to have one mean free path λ, which isn't calculated. Correlations that make electrons heavier are left out."], "values": {"plasma_frequency_eV": 1.92, "rms_fermi_velocity_1e5_m_per_s": 5.41, "resistivity_times_mean_free_path_1e-16_ohm_m2": 81.0, "lowest_plasma_frequency_eV": 1.37, "highest_plasma_frequency_eV": 2.64, "resistivity_times_mean_free_path_along_best_axis_1e-16_ohm_m2": 46.3, "resistivity_times_mean_free_path_along_worst_axis_1e-16_ohm_m2": 136}, "structure": {"cell": {"a": 11.901, "b": 3.505, "c": 5.765, "beta": 118.77}, "sites": [["Pd", "4i", 0.0197, 0, 0.2598], ["Si", "4i", 0.1817, 0, 0.1393], ["P", "4i", 0.1827, 0, 0.7076]], "relaxed_in": "r²SCAN", "starting_structure": "a calculated one from the Alexandria database"}, "ground_state": {"method": "r²SCAN", "program": "dft", "energy_above_hull_meV_per_atom": 89, "magnetic_order": "none"}, "notes_on_the_results": {"notes": ["The plasma frequency is 2.64 eV at 17° from the normal to the bc plane, 1.50 along b and 1.37 at 17° from c, with a root mean square of 1.92. On their own k-mesh, these sums have 0.085 states per eV and atom at the Fermi level.", "The resistivity times λ is 46.3 × 10⁻¹⁶ Ω m² at 25° from [101], 124 at 17° from [10−1] and 136 along b, with a harmonic mean of 81.0."]}, "run_times": {"this_property": ["r²SCAN single point with band energies, 8 runs (6 atoms, 480 k-points): from 5 s (bands at 516 k-points) to 19 s (bands at 2,234 k-points) on 16 vCPUs, summing to 80 s.", "BoltzTraP2, band interpolation and Boltzmann transport, 3 runs (6 atoms, 2 bands): from 6 s (516 irreducible k-points) to 13 s (1,566 irreducible k-points) on 4 vCPUs (AMD EPYC), summing to 26 s.", "BoltzTraP2, band interpolation and Boltzmann transport (6 atoms, 2 bands, 4,469 irreducible k-points): 45 s on 32 vCPUs (Intel Xeon).", "Together these used 47 vCPU-minutes."]}}